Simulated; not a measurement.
{"formula": "YSeCl", "space_group": "Pmmn", "property": "Bader charges", "method": {"name": "r²SCAN+rVV10, with Bader's analysis of the density", "program": "our DFT code", "known_error": "In our tests on over 100 crystals, our DFT code's and VASP's mean charges of an element differed by 0.01 e in the median, and by about 0.3 e at most, in perchlorates, where our DFT code's match a calculation with all the electrons."}, "notes": ["A Bader charge is not an oxidation state: in a salt it's usually smaller, and in an alloy it also counts how the atoms share the space.", "Our own script averages the atoms' charges, and gives any maximum of the density on a bond between two like atoms of a non-metal or metalloid to those atoms.", "The remaining notes are on the crystal's structure and ground state.", "The gap in r²SCAN+rVV10 is typically 20 to 30% too narrow, by our tests."], "caution": "The crystal's structure or ground state is in some doubt; see the notes after the results.", "structure": {"origin_choice": 2, "cell": {"a": 4.042, "b": 5.61, "c": 7.55}, "sites": [["Y", "2a", 0.25, 0.25, 0.1571], ["Se", "2b", 0.25, 0.75, 0.1121], ["Cl", "2b", 0.25, 0.75, 0.6137]], "relaxed_in": "r²SCAN+rVV10", "starting_structure": "a calculated one, made by putting other elements into a structure from the Materials Project or the Crystallography Open Database and relaxing it with the learned potential PET-OMat"}, "values": {"mean_charges_e": {"Y": 2.05, "Se": -1.3, "Cl": -0.75}, "mean_basin_volumes_Å3": {"Y": 14.8, "Se": 36.1, "Cl": 34.2}}, "ground_state": {"method": "r²SCAN+rVV10", "program": "our DFT code", "energy_above_hull_meV_per_atom": 11, "magnetic_order": "none"}, "notes_on_the_results": {"notes": ["The remaining notes are on the crystal's structure and ground state.", "Learned potentials relaxed some other structures of this formula and put them higher, and DFT didn't calculate them, so one may still be lower."]}, "run_times": {"this_property": ["Our DFT code, r²SCAN+rVV10 single point with Bader charges (6 atoms, 210 k-points): 9 s on 4 vCPUs (AMD EPYC)."]}}